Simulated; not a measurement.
{"formula": "AcNpO4", "space_group": "C2/c", "property": "refractive index and optical absorption", "method": {"name": "r²SCAN by independent particles, moved to HSE06's gap, without excitons, local fields, phonons or spin–orbit coupling", "program": "dft", "known_error": "We have no test on magnets, and in our tests on 54 other crystals with direct gaps over 1.2 eV, it missed the refractive index measured below the gap by 3% on average."}, "notes": ["Spin–orbit coupling, which is left out, splits a partly filled f shell, and may change the gap and this spectrum markedly.", "The onsets share the error of HSE06's gap. We have no test on such magnets, and in our tests on four magnetic dioxides of actinides HSE06 missed the measured gap by 0.3 eV on average.", "The remaining notes are on the crystal's structure and ground state.", "A partly filled 5f shell has several states in r²SCAN, and a calculation can end in one that is up to 0.1 eV per atom above the lowest, with another gap and another ranking of the magnetic orders.", "The ground state's moments on neptunium are the spins alone, without the orbital moments that spin–orbit coupling brings. The real moments on neptunium, and their order, may be quite different, or they may vanish.", "r²SCAN puts the filled 5f levels of neptunium too high and the empty ones too low, so the real gap may be much wider than r²SCAN's, as it was by 1.5 to 2 eV in our tests of three dioxides.", "r²SCAN can choose the wrong magnetic order, or give one to a crystal that really has none."], "caution": "Some of these results are doubtful; see the notes after them.", "values": {"refractive_index_at_long_wavelengths": 2.08, "electronic_permittivity": 4.33, "refractive_index_at_589_nm": 2.14, "refractive_index_at_589_nm_by_polarisation": {"at 54° from c": 1.97, "along b": 2.17, "at 14° from a": 2.27}, "birefringence_at_long_wavelengths": 0.272, "birefringence_at_589_nm": 0.301, "abbe_number": 20, "onset_of_direct_absorption_at_1_per_μm_eV": 3.02, "onset_above_band_gap_eV": 0.15, "onset_of_direct_absorption_at_10_per_μm_eV": 3.96, "direct_absorption_at_589_nm_per_μm": 0, "efficiency_of_an_ideal_solar_cell_0.5_μm_thick_by_direct_absorption_percent": 4.2}, "structure": {"cell": {"a": 7.582, "b": 11.458, "c": 5.629, "beta": 129.55}, "sites": [["Ac", "4e", 0, 0.1305, 0.25], ["Np", "4e", 0, 0.6039, 0.25], ["O", "8f", 0.1673, 0.276, 0.6886], ["O", "8f", 0.2189, 0.4844, 0.2462]], "relaxed_in": "r²SCAN", "starting_structure": "a calculated one from the Open Quantum Materials Database"}, "ground_state": {"method": "r²SCAN", "program": "dft", "energy_above_hull_meV_per_atom": 35, "magnetic_order": "ferromagnetic", "kind_of_order_is_decided_in_this_method": false}, "notes_on_the_results": {"notes": ["Every transition is moved up by 1.98 eV, which makes the least direct gap 2.95 eV, as in HSE06. The band gap in HSE06 is 2.88 eV, and without phonons nothing is absorbed between the two.", "The transition across r²SCAN's least direct gap, at Γ, is forbidden or nearly so: its Kane energy 2|p|²/m is under 0.01 eV. No transition at that point up to 3.0 eV higher has a mean Kane energy of 1 eV.", "The polarisations' onsets lie close together: their spread, from where one reaches 1 per μm to where all do, is 0.07 eV.", "Up to 10 eV, the mean ε₂, smoothed by 0.1 eV, has peaks of 0.87 at 3.5 eV, 3.5 at 7.9 eV and 3.6 at 9.0 eV.", "Sunlight (AM1.5G) offers 2.6 mA/cm² above the band gap of 2.88 eV, of which a film 500 nm thick on a mirror, with no reflection at its front, absorbs 1.8 by direct transitions. With only the radiative loss of a perfect absorber with that gap, a film's efficiency would be 4.2%. That is as uncertain as the absorption near the edge.", "The shift exceeds the gap that it corrects, so the strength of the absorption near the edge is uncertain. Where that absorption is strong, the index is uncertain too, even at long wavelengths. In a magnet one shift for all transitions is crude, and those within an ion's own shell, which colour many such crystals, are missing. With Np, spin–orbit coupling could lower the edge by anything from almost nothing to about 1.2 eV, and no value from this spectrum is corrected for that. If p, d or f levels of Np form a band edge, spin–orbit coupling mixes them, which can brighten a weak or forbidden transition, though not one that parity forbids. r²SCAN misplaces the f levels of Np, so the transitions from or to them are unreliable.", "The remaining notes are on the crystal's structure and ground state.", "The crystal lies 35 meV per atom above another structure of this formula, one from our own calculations in space group C2/c too but with its atoms arranged differently.", "The magnetic order is undecided, since the lowest states are too close to rank with confidence.", "The gap depends on the order: in r²SCAN and on the same k-points, another state, with opposed spins and no net moment, has a gap that is 0.06 eV wider."]}, "run_times": {"this_property": ["HSE06 single point with band energies, 2 runs (12 atoms, 45 k-points, bands at 8 k-points, spin-polarised): 9.9 to 10 min each on 16 vCPUs (AMD EPYC).", "PBEsol+U single point, 2 runs (12 atoms, 16 k-points, spin-polarised): 19 to 28 s each on 4 vCPUs (Intel Xeon).", "PBEsol+U search for the lowest filling of the orbitals (12 atoms, 16 k-points, spin-polarised, light settings): 3.6 min on 4 vCPUs (Intel Xeon).", "r²SCAN single point with independent-particle optics, 2 runs (12 atoms, 256 k-points, spin-polarised): 2.6 min (1 k-point for the optics, 65 empty bands) and 11 min (88 empty bands, k·p interpolation between the k-points) on 16 vCPUs (Intel Xeon).", "Together these used 9.3 vCPU-hours."]}}